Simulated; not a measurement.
{"formula": "Cd2CoNpO6", "space_group": "P2_1/c", "property": "magnetic ground state among collinear orders", "method": {"name": "r²SCAN+U (U = 2.3 eV on Co and 1 eV on Np)", "program": "dft", "known_error": "On oxides and halides with a U in our tests, it told rightly whether a magnet has a net moment or is an antiferromagnet in 158 of 184, missed measured ordered moments by 0.3 μB on average, and gave an order to 10 of 11 that really have none."}, "notes": ["The moments are spins alone, and a site's is that within a sphere whose radius is about 0.4 of its atom's shortest bond.", "A label such as O2 counts that element's sites, in the structure's order.", "The values with spin–orbit coupling rest on a further run, with no atom moved and the spins started along c. All the others leave it out. A small change in an actinide's spin doesn't show that the coupling matters little.", "The moments on neptunium are the spins alone, without the orbital moment, which opposes the spin and is usually as large or larger. The real moments on neptunium, and their order, may be quite different, or they may vanish.", "In our tests on oxides, the gap in r²SCAN with a U missed measured ones by 0.5 eV on average, and was about as often too wide as too narrow."], "caution": "Some of these results are doubtful; see the notes after them.", "values": {"magnetic_order": "ferromagnetic", "kind_of_order_is_decided_in_this_method": true, "net_moment_μB_per_formula_unit": 4.0, "magnetisation_T": 0.38, "site_moments_μB": {"Co": 2.56, "Np": 1.19, "O2": -0.04, "O3": -0.03}, "with_spin_orbit": {"sizes_of_spin_moments_μB": {"Co": 2.56, "Np": 1.1}, "net_spin_moment_μB_per_formula_unit": 3.94}, "without_it_on_the_same_k_points": {"sizes_of_spin_moments_μB": {"Co": 2.56, "Np": 1.19}, "net_spin_moment_μB_per_formula_unit": 4.0}, "list_of_orders": [{"order": "parallel spins", "energy_meV_per_magnetic_atom": 0}, {"order": "spins opposed in none of the Co–Np pairs at 3.92 Å, half at 4.01 Å and none of the Co–Co pairs at 5.45 Å", "energy_meV_per_magnetic_atom": 8.1}, {"order": "spins opposed in none of the Co–Np pairs at 3.92 Å, all at 4.01 Å and none of the Co–Co pairs at 5.45 Å", "energy_meV_per_magnetic_atom": 14.9}, {"order": "Co opposed to Np (spins opposed in all of the Co–Np pairs at 3.92 Å, all at 4.01 Å and none of the Co–Co pairs at 5.45 Å) (0.9 μB on Np)", "energy_meV_per_magnetic_atom": 57}]}, "structure": {"cell": {"a": 5.455, "b": 5.64, "c": 9.701, "beta": 124.26}, "sites": [["Cd", "4e", 0.2599, 0.0503, 0.7482], ["Co", "2a", 0, 0, 0], ["Np", "2d", 0.5, 0, 0.5], ["O", "4e", 0.1389, 0.0546, 0.2508], ["O", "4e", 0.2473, 0.6944, 0.0567], ["O", "4e", 0.3767, 0.1972, 0.0647]], "relaxed_in": "r²SCAN+U (U = 2.3 eV on Co and 1 eV on Np)", "starting_structure": "a calculated one from the Alexandria database"}, "ground_state": {"method": "r²SCAN+U", "program": "dft", "energy_above_hull_meV_per_atom": 28}, "notes_on_the_results": {"notes": ["By their coarse meshes of k-points, the list's energies can be several meV off.", "The pairs that O bridges at over 140° are Co–O–Np at 3.92 Å (141 to 144°) and 4.01 Å (142°).", "This is the lowest state found from 18 collinear starts. The list's distances and energies, per Co or Np atom, are from rougher runs with fewer k-points, on the structure relaxed from parallel spins. With the full k-points, and relaxed only where that promised a gain, the best other state lies 8.2 meV per Co or Np atom higher. The list leaves out further states, from +23 up.", "The electrons with a U may settle in several states, and this is the lowest that a search found in this cell."]}}